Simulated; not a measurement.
{"formula": "Ba4SrSn5O15", "space_group": "R-3m", "property": "elastic stiffness", "method": {"name": "r²SCAN, from the stresses under strains of about 1% with the atoms relaxed, at 0 K", "program": "dft", "known_error": "In our tests of r²SCAN on semiconductors and insulators without moments, the bulk modulus was typically 6% from the measured one (167 crystals), and the shear modulus 4%, mostly too high (57)."}, "notes": ["The constants are the independent ones, in Voigt's notation, with x along a and y in the plane of a and b.", "The first three moduli are a polycrystal's, as Hill's means of Reuss's and Voigt's bounds, and they give the sound speeds and the Debye temperature. The hydrostatic bulk modulus is a single crystal's, in the limit of zero pressure. The minimum conductivity is Cahill's estimate of what vibrations alone would carry in the same solid fully disordered, at high temperature, and isn't the crystal's.", "An elastically stable crystal can still have unstable vibrations.", "The values leave out spin–orbit coupling.", "The remaining notes are on the crystal's structure and ground state.", "The gap of an oxide of Zn, Cd, In or tetravalent Sn in r²SCAN is often half the real one."], "values": {"bulk_modulus_GPa": 160, "shear_modulus_GPa": 102, "young_modulus_GPa": 253, "poisson_ratio": 0.24, "elastically_stable": true, "elastic_constants_GPa": {"C11": 297, "C12": 91.7, "C13": 92.0, "C33": 296, "C44": 102, "C14": -0.9}, "density_g_per_cm3": 7.0, "hydrostatic_bulk_modulus_GPa": 160, "bulk_modulus_bounds_GPa": [160, 160], "shear_modulus_bounds_GPa": [102, 102], "universal_anisotropy_index": 0.0, "bulk_over_shear_modulus": 1.57, "young_moduli_along_x_y_z_GPa": [253, 253, 252], "linear_compressibilities_along_x_y_z_per_TPa": [2.08, 2.08, 2.09], "longitudinal_sound_speed_km_per_s": 6.51, "transverse_sound_speed_km_per_s": 3.82, "mean_sound_speed_km_per_s": 4.24, "debye_temperature_K": 524, "minimum_lattice_thermal_conductivity_W_per_m_K": 1.4}, "structure": {"cell": {"a": 5.824, "c": 35.637}, "sites": [["Ba", "6c", 0, 0, 0.2], ["Ba", "6c", 0, 0, 0.3994], ["Sr", "3a", 0, 0, 0], ["Sn", "3b", 0, 0, 0.5], ["Sn", "6c", 0, 0, 0.0995], ["Sn", "6c", 0, 0, 0.3003], ["O", "9e", 0.5, 0, 0], ["O", "18h", 0.1648, 0.8352, 0.9344], ["O", "18h", 0.1665, 0.8335, 0.1332]], "relaxed_in": "r²SCAN", "starting_structure": "a calculated one from the Materials Project"}, "ground_state": {"method": "r²SCAN", "program": "dft", "energy_above_hull_meV_per_atom": 8, "magnetic_order": "none"}, "run_times": {"this_property": ["r²SCAN relaxation in a fixed cell for the elastic constants, 5 runs (25 atoms, 50 k-points): from 13 s (3 steps) to 22 s (5 steps) on 16 vCPUs (AMD EPYC), summing to 81 s."]}}